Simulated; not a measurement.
{"formula": "Sm3Rh2", "space_group": "R-3", "property": "Bader charges", "method": {"name": "r²SCAN, with Bader's analysis of the density", "program": "our DFT code", "known_error": "In our tests on ten compounds of lanthanides with 4f in the core, our DFT code's charge on the lanthanide was 0.03 to 0.08 e higher than VASP's, and no other element's differed by more."}, "notes": ["Sites are numbered by element in the order of the structure's list, and are given only where an element's atoms differ by 0.05 e or more.", "A Bader charge is not an oxidation state: in a salt it's usually smaller, and in an alloy it also counts how the atoms share the space.", "Our own script averages the atoms' charges, and gives any maximum of the density on a bond between two like atoms of a non-metal or metalloid to those atoms.", "Electrons between the atoms, as in an electride, count as an atom's unless the density has a maximum there.", "The remaining notes are on the crystal's structure and ground state.", "Sm is calculated as trivalent, with its 4f electrons held in the core, so their moment and levels are left out. Its PAW file is pslibrary's, regenerated with an added f projector that was set by agreement with VASP."], "structure": {"cell": {"a": 8.74, "c": 16.604}, "sites": [["Sm", "3a", 0, 0, 0], ["Sm", "6c", 0, 0, 0.2031], ["Sm", "18f", 0.0153, 0.2611, 0.5939], ["Rh", "18f", 0.0201, 0.6149, 0.5694]], "relaxed_in": "r²SCAN", "starting_structure": "a measured one from the Crystallography Open Database"}, "values": {"mean_charges_e": {"Sm": 1.21, "Rh": -1.81}, "charges_of_unlike_sites_e": {"Sm1": 1.22, "Sm2": 1.26, "Sm3": 1.19}, "mean_basin_volumes_Å3": {"Sm": 21.8, "Rh": 28.3}}, "ground_state": {"method": "r²SCAN", "program": "our DFT code", "energy_above_hull_meV_per_atom": 5, "magnetic_order_without_4f_moments": "none"}, "run_times": {"this_property": ["Our DFT code, r²SCAN single point with Bader charges (15 atoms, 324 k-points): 34 s on 16 vCPUs (AMD EPYC)."]}}